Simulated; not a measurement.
{"formula": "Y6Au5Ga", "space_group": "Immm", "property": "Bader charges", "method": {"name": "r²SCAN, with Bader's analysis of the density", "program": "our DFT code", "known_error": "In our tests on over 100 crystals, our DFT code's and VASP's mean charges of an element differed by 0.01 e in the median, and by about 0.3 e at most, in perchlorates, where our DFT code's match a calculation with all the electrons."}, "notes": ["A Bader charge is not an oxidation state: in a salt it's usually smaller, and in an alloy it also counts how the atoms share the space.", "Our own script averages the atoms' charges, and gives any maximum of the density on a bond between two like atoms of a non-metal or metalloid to those atoms.", "Electrons between the atoms, as in an electride, count as an atom's unless the density has a maximum there.", "The values leave out spin–orbit coupling."], "structure": {"cell": {"a": 5.062, "b": 7.207, "c": 15.183}, "sites": [["Y", "4g", 0, 0.2474, 0], ["Y", "8l", 0, 0.2509, 0.3326], ["Au", "2b", 0, 0.5, 0.5], ["Au", "4i", 0, 0, 0.1667], ["Au", "4j", 0.5, 0, 0.3391], ["Ga", "2c", 0.5, 0.5, 0]], "relaxed_in": "r²SCAN", "starting_structure": "a calculated one from the Alexandria database"}, "values": {"mean_charges_e": {"Y": 1.71, "Au": -1.78, "Ga": -1.35}, "mean_basin_volumes_Å3": {"Y": 15.8, "Au": 30.9, "Ga": 27.6}}, "ground_state": {"method": "r²SCAN", "program": "our DFT code", "energy_above_hull_meV_per_atom": 54, "magnetic_order": "none"}, "run_times": {"this_property": ["Our DFT code, r²SCAN single point with Bader charges (12 atoms, 320 k-points): 9 s on 16 vCPUs (AMD EPYC)."]}}